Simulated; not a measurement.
{"formula": "FeSi2", "space_group": "Cmce", "property": "elastic stiffness", "method": {"name": "r²SCAN, from the stresses under strains of about 1% with the atoms relaxed, at 0 K", "program": "dft", "known_error": "In our tests of r²SCAN on semiconductors and insulators without moments, the bulk modulus was typically 6% from the measured one (167 crystals), and the shear modulus 4%, mostly too high (57)."}, "notes": ["The constants are the independent ones, in Voigt's notation, with x along a and y in the plane of a and b.", "The first three moduli are a polycrystal's, as Hill's means of Reuss's and Voigt's bounds, and they give the sound speeds and the Debye temperature. The hydrostatic bulk modulus is a single crystal's, in the limit of zero pressure. The minimum conductivity is Cahill's estimate of what vibrations alone would carry in the same solid fully disordered, at high temperature, and isn't the crystal's.", "An elastically stable crystal can still have unstable vibrations.", "The remaining notes are on the crystal's structure and ground state.", "In an intermetallic compound, boride, carbide or silicide of a transition metal, the gap in r²SCAN can be too wide as well as too narrow."], "structure": {"cell": {"a": 9.814, "b": 7.704, "c": 7.755}, "sites": [["Fe", "8d", 0.2168, 0, 0], ["Fe", "8f", 0, 0.1932, 0.1878], ["Si", "16g", 0.1267, 0.0444, 0.727], ["Si", "16g", 0.1282, 0.2265, 0.4506]], "relaxed_in": "r²SCAN", "starting_structure": "a measured one from the Crystallography Open Database"}, "values": {"bulk_modulus_GPa": 197, "shear_modulus_GPa": 147, "young_modulus_GPa": 354, "poisson_ratio": 0.2, "elastically_stable": true, "elastic_constants_GPa": {"C11": 369, "C12": 98.4, "C13": 77.4, "C22": 418, "C23": 117, "C33": 411, "C44": 153, "C55": 139, "C66": 144}, "density_g_per_cm3": 5.08, "hydrostatic_bulk_modulus_GPa": 197, "bulk_modulus_bounds_GPa": [197, 198], "shear_modulus_bounds_GPa": [147, 148], "universal_anisotropy_index": 0.02, "bulk_over_shear_modulus": 1.34, "young_moduli_along_x_y_z_GPa": [339, 368, 371], "linear_compressibilities_along_x_y_z_per_TPa": [1.98, 1.47, 1.64], "longitudinal_sound_speed_km_per_s": 8.81, "transverse_sound_speed_km_per_s": 5.39, "mean_sound_speed_km_per_s": 5.95, "debye_temperature_K": 769, "minimum_lattice_thermal_conductivity_W_per_m_K": 2.1}, "measured": ["Measured: Debye temperature 630 K (0 K, calorimetric, heat capacity).", "Measured: Debye temperature 618 K (β, powder, 300 to 850 K, from temperature dependence of Mössbauer absorption area, Mössbauer f-factor).", "Measured: Young's modulus 205 GPa.", "Measured: bulk modulus 243.5 GPa.", "Measured: density 4.94 g/cm³ (β, X-ray).", "Measured: density 5.06 g/cm³ (X-ray).", "Measured: density 4.93 g/cm³ (β, orthorhombic, X-ray).", "Measured: mean speed of sound 5.663 km/s (average sound velocity)."], "ground_state": {"method": "r²SCAN", "program": "dft", "energy_above_hull_meV_per_atom": 0, "magnetic_order": "none"}, "run_times": {"this_property": ["r²SCAN relaxation in a fixed cell for the elastic constants, 6 runs (24 atoms, 192 k-points, 5 steps): 46 s to 2.1 min each on 16 vCPUs, summing to 8.6 min."]}}